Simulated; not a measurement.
{"formula": "MgZr4Au5", "space_group": "P4/mmm", "property": "plasma frequency and Fermi velocity", "method": {"name": "r²SCAN", "program": "The DFT code and BoltzTraP2 26.3.1", "known_error": "In our tests on 28 metals, its plasma frequencies missed the measured ones by 13% in the median and were mostly too high, most of all in the magnets Fe and FeSn, at 1.7 and 2.6 times the measured."}, "notes": ["BoltzTraP2 interpolated the bands from 288 irreducible k-points. The sums over the Fermi surface are at 300 K, without spin–orbit coupling. The plasma frequency is Drude's, unscreened. All electrons are taken to have one mean free path λ, which isn't calculated. Correlations that make electrons heavier are left out.", "These are the figures of the magnetic order that is given, and can change much with that order."], "values": {"plasma_frequency_eV": 5.79, "rms_fermi_velocity_1e5_m_per_s": 5.93, "resistivity_times_mean_free_path_1e-16_ohm_m2": 9.29, "lowest_plasma_frequency_eV": 4.9, "highest_plasma_frequency_eV": 6.19, "resistivity_times_mean_free_path_along_best_axis_1e-16_ohm_m2": 7.91, "resistivity_times_mean_free_path_along_worst_axis_1e-16_ohm_m2": 14.2, "spin_polarisation_of_current_percent": 3}, "structure": {"cell": {"a": 3.16, "c": 19.319}, "sites": [["Mg", "1a", 0, 0, 0], ["Zr", "2g", 0, 0, 0.1912], ["Zr", "2g", 0, 0, 0.3969], ["Au", "1d", 0.5, 0.5, 0.5], ["Au", "2h", 0.5, 0.5, 0.0905], ["Au", "2h", 0.5, 0.5, 0.2939]], "relaxed_in": "r²SCAN", "starting_structure": "a calculated one from the Alexandria database"}, "ground_state": {"method": "r²SCAN", "program": "dft", "energy_above_hull_meV_per_atom": 69, "magnetic_order": "ferrimagnetic"}, "notes_on_the_results": {"notes": ["The plasma frequency is 6.19 eV in the ab plane and 4.90 along c, with a root mean square of 5.79.", "The resistivity times λ is 7.91 × 10⁻¹⁶ Ω m² in the ab plane and 14.2 along c, with a harmonic mean of 9.29.", "The mean plasma frequency is 4.16 eV for the spin of the positive moments and 4.04 eV for the spin of the negative moments, which add in squares. In these sums the two spins have 0.35 and 0.35 states per eV and atom, with root-mean-square velocities of 6.03 and 5.82 × 10⁵ m/s. With one relaxation time, the current's spin polarisation is 3%, in favour of the spin of the positive moments.", "The remaining notes are on the crystal's structure and ground state.", "Its opposed Zr moments are equal, as in an antiferromagnet, and it counts as ferrimagnetic only because no symmetry relates their sites. DFT often gives a metal weak moments that the real one lacks, so this one's may not be real."]}, "run_times": {"this_property": ["r²SCAN single point with band energies, 5 runs (10 atoms, 484 k-points, spin-polarised): from 18 s (bands at 63 k-points) to 42 s (bands at 320 k-points) on 16 vCPUs (AMD EPYC), summing to 2.5 min.", "BoltzTraP2, band interpolation and Boltzmann transport, 3 runs (10 atoms, 21 bands): from 12 s (63 irreducible k-points) to 18 s (288 irreducible k-points) on 4 vCPUs (AMD EPYC), summing to 46 s.", "Together these used 43 vCPU-minutes."]}}